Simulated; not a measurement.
{"reaction": "[Ru(H₂O)₆]³⁺ + C₆H₅O₃⁻ ⇌ [Ru(C₆H₅O₃)(H₂O)₄]²⁺ + 2 H₂O", "what": "Binding of C₆H₅O₃⁻, to give Ru(III) with 1 × maltolate, at a net charge of +2", "ligand": {"name": "maltolate", "as_a_neutral_molecule": "C₆H₆O₃", "SMILES_without_its_movable_protons,_and_with_its_donors_numbered": "Cc1occc(=[O:1])c1[O-:2]"}, "about": "An equilibrium in water at 25 °C and infinite dilution, of the sort that decides what wet etches, cleans and polishes dissolve and keep in solution. A complex here has one central atom, and is given in its lowest form found, with whatever number of bound waters that has. Ions and ligands are crossed to fill series, so many of these species would really precipitate, polymerise or react further, or form too slowly to be seen, and none of that is considered.", "series": ["Binding of C₆H₅O₃⁻, to give M(III) with 1 × maltolate, at a net charge of +2", "Binding of L, with a charge of −1, to give Ru(III) with 1 × L, at a net charge of +2", "Binding of C₆H₅O₃⁻, to give Ru(III) with n × maltolate, at a net charge of +3 − n"], "method": {"solvent": "There are two models of the water, both inside a continuum. The fuller one gives each solute 12 explicit outer waters, beyond any that are bound to its centre. The other has no outer waters. The continuum has no hydrogen bonds, and hydrates small or highly charged ions too weakly, so without outer waters a reaction that neutralises charge is often too favourable by many powers of ten.", "structures": "The learned potential OrbMol-v2, with a cheap continuum and corrections from DFT, searched the number of bound waters, the donors, the protons' places, the shape and the conformation. The lowest forms were then relaxed in B3LYP-D4 by PySCF, in C-PCM water with SMD's radii, with def2-SVP on H to F, def2-TZVP on heavier atoms (less the main groups' f functions), and diffuse functions on N, chalcogens and halogens. They were ranked by their free energy in ωB97M-V, the main method, less 8 kJ/mol for each bound water, which is our estimate of its gain from outer waters. The lowest was given outer waters, as were any close second and any likely form with one or two more bound waters, which may last only among outer ones. The lowest of those was then taken, by that method and the potential's vibrations, or by DFT's own where those were in doubt. It's used in every method. The model with no outer waters uses the form from which that cluster was begun, which needn't be its own lowest. Except under its clusters, a species is described below as it is with no outer waters.", "outer_waters": "The learned potential searched about 250 arrangements of the outer waters on that form, and B3LYP-D4 relaxed the whole of the likeliest cluster in which the solute keeps its protons and ligands. Its vibrations are from one-sided differences of DFT's forces, less the potential's estimate of their anharmonic error. A solute X has the chemical potential of X(H₂O)₁₂, less that of (H₂O)₁₂ at a twelfth of the liquid's concentration. One minimum so stands for the liquid's many arrangements. Bound waters may come off as it relaxes, which leaves more than 12 outer ones, and those further ones are subtracted at water's own chemical potential. The solute's conformation isn't searched again among the waters, so it may keep an inner hydrogen bond that they would really open. A free ligand, or an ion with only water's ligands, usually has the mean of two or three independent searches. Any CCSD(T) value with outer waters is ωB97M-V's, plus what CCSD(T) changes in the reaction without them, in which each proton is for this counted as H₃O⁺ less H₂O. There is none if a species has another form among the waters.", "free_energies": "All methods share the terms for nuclear motion: a rigid rotor with B3LYP-D4's unscaled harmonic vibrations, from differences of its forces, with Grimme's free-rotor entropy for modes under about 100 cm⁻¹. Small imaginary wavenumbers, which waters' nearly free turns often give, count as real. The terms include the spin's multiplicity and the symmetry number, which for a complex and its clusters is that of its donors on the nearest ideal polyhedron, halved if it's chiral and its ligand isn't. A linear complex has the whole molecule's, if that is larger. Other forms, conformers and orbital degeneracy aren't counted. Solutes are at 1 mol/L, and water is the pure liquid.", "energies": "Final energies are single points by PySCF, in the def2-TZVPD basis with density fitting, in SMD's continuum of water at 25 °C, with SMD18's radii for Br and I and at least 2 Å for each metal. Elements past Kr have def2's scalar-relativistic core potentials, and there is no other relativity, no spin–orbit coupling and no counterpoise correction. The second continuum is C-PCM, with 1.2 times the van der Waals radii (1.32 Å for H, and at least 2.4 Å for metals) and no surface tensions. The values in a vacuum are on the same structures. There most ions with two or more negative charges don't bind their last electrons, which only the basis holds in. Open shells are unrestricted. Several fillings of the centre's open shell were tried where its levels lie close.", "water": "With outer waters, a water molecule's chemical potential is the step from (H₂O)₁₂ to (H₂O)₁₃, by the means of about 16 searches of each. Without them, it's that of one molecule in the continuum, at 55.34 mol/L.", "properties": "Charges, spins and Wiberg's bond orders are of ωB97M-V's orbitals in SMD, in intrinsic atomic orbitals that are built on the free atoms' Hartree–Fock orbitals. The frontier levels are that calculation's too, where the lowest empty one is often a diffuse state, and the dipole is about the centre of mass.", "tests": "Of 464 species that were searched again with twice the starts, 13 came out over 14 kJ/mol lower with outer waters, which is 2.5 powers of ten in a constant, and 13 as much higher. The largest fall was 25 kJ/mol. Of 925 searches of outer waters on ions that had several, 1 ended over 25 kJ/mol above their middle one, or the lower of two. Such a stray is left out, but wouldn't be noticed in a complex with a ligand, which nearly always has only one. In 189 reactions with no outer waters, ωB97M-V/def2-QZVPPD was 2.9 kJ/mol from the main method on average (4.2% of their free energies' mean size). In 189 reactions with no outer waters, ωB97M-V by Psi4 was 0.9 kJ/mol from the main method on average (1.3% of their free energies' mean size).", "runs": "The runs below include those on rival forms, whose warnings needn't apply to the forms that are used."}, "results": [{"model": "with 12 outer waters", "equation": "[Ru(H₂O)₆]³⁺ + C₆H₅O₃⁻ ⇌ [Ru(C₆H₅O₃)(H₂O)₄]²⁺ + 2 H₂O", "known_error": "Against 553 binding constants that were measured, or follow from measured constants, ωB97M-V's values with 12 outer waters were 2.5 powers of ten off on average (50% of their mean size), with a mean error of +1.8. The other methods' average misses were: PBE0-D3(BJ) 3.3, r²SCAN-D4 2.9, CCSD(T) 2.5 (on 131). Between like-charged cases that differ only in the ion or the ligand, the 2741 changes were off by 67% of their measured mean size, and 92% of the 1754 of a power of ten or more had the right sign. Within one oxidation state, the 2708 changes were off by 67% of their measured mean size, and 92% of the 1736 of a power of ten or more had the right sign. The check of ωB97M-V, whose marks were 2 powers of ten, 50% and 85%, was missed. For the 172 with a ligand that we class, like this one, as binding by two donors, the mean error was +2.3, with a standard deviation of 1.8. For the 51 with this case's charges, the mean error was +0.3, with a standard deviation of 2.1. Too few have this ion or this ligand to give an error for those.", "scatter": "Independent searches of one solute's outer waters scatter by about 6 kJ/mol, which here is a standard deviation of about 1.3 in the value.", "log₁₀ K of binding": {"ωB97M-V": 14.0, "PBE0-D3(BJ)": 14.4, "r²SCAN-D4": 14.4}, "agreement": "The 3 methods agree in sign, and span 0.4, or 3% of ωB97M-V's value. They share the structures and the model of the water, whose errors aren't in that spread."}, {"model": "with no outer waters", "equation": "[Ru(H₂O)₆]³⁺ + C₆H₅O₃⁻ ⇌ [Ru(C₆H₅O₃)(H₂O)₄]²⁺ + 2 H₂O", "known_error": "Against 553 binding constants that were measured, or follow from measured constants, ωB97M-V's values with no outer waters were 9.3 powers of ten off on average (185% of their mean size), with a mean error of +9.3. The other methods' average misses were: PBE0-D3(BJ) 10.0, r²SCAN-D4 10.1, LC-ωPBE-D3(BJ) 10.4, CCSD(T) 9.1 (on 188). Between like-charged cases that differ only in the ion or the ligand, the 2741 changes were off by 121% of their measured mean size, and 93% of the 1754 of a power of ten or more had the right sign. Within one oxidation state, the 2708 changes were off by 120% of their measured mean size, and 93% of the 1736 of a power of ten or more had the right sign. The check of ωB97M-V, whose marks were 2 powers of ten, 50% and 85%, was missed. For the 172 with a ligand that we class, like this one, as binding by two donors, the mean error was +9.8, with a standard deviation of 4.6. For the 51 with this case's charges, the mean error was +10.5, with a standard deviation of 5.4. Too few have this ion or this ligand to give an error for those.", "log₁₀ K of binding": {"ωB97M-V": 30.6, "PBE0-D3(BJ)": 31.2, "r²SCAN-D4": 32.2, "LC-ωPBE-D3(BJ)": 30.8}, "agreement": "The 4 methods agree in sign, and span 1.6, or 5% of ωB97M-V's value. They share the structures and the model of the water, whose errors aren't in that spread.", "in_another_continuum": {"ωB97M-V in C-PCM": 43.2}}], "free_energy's_parts_kJ_per_mol": {"ωB97M-V energy in a vacuum": -1556.6, "ωB97M-V SMD solvation": 1405.2, "B3LYP-D4 nuclear motion, with spin and symmetry": -23.1, "total with no outer waters": -174.5, "ωB97M-V change to the model with outer waters": 94.3, "total with 12 outer waters": -80.2}, "species": [{"species": "[Ru(H₂O)₆]³⁺", "spin": "doublet", "spins_tried": ["doublet"], "ωB97M-V_⟨S²⟩": 0.752, "coordination_number": 6, "shape": "octahedral", "bonds_to_the_centre": [{"donor": "H₂O", "B3LYP-D4_lengths_Å": [2.025, 2.026, 2.033, 2.034, 2.084, 2.084], "ωB97M-V_bond_orders": [0.41, 0.41, 0.41, 0.41, 0.35, 0.35]}], "ωB97M-V_charges_e": {"Ru": 1.47, "H₂O, on average": 0.26}, "ωB97M-V_spin_on_the_centre": 0.92, "most_positive_proton": {"on": "O", "ωB97M-V_charge_e": 0.459, "B3LYP-D4_bond_length_Å": 0.975}, "ωB97M-V_levels_eV": {"highest filled": -10.667, "lowest empty": -1.834}, "ωB97M-V_dipole_D": 0.03, "ωB97M-V_SMD_solvation_energy_kJ_per_mol": -1990.6, "B3LYP-D4_zero_point_energy_kJ_per_mol": 409.2, "symmetry_number": 24, "searched": {"relaxations by the learned potential": 396, "constitutions ranked by DFT": 6, "forms that DFT began to relax": 10}, "its_clusters_with_outer_waters": [{"hydrogen_bonds_given_to_the_outer_waters": 12, "hydrogen_bonds_taken_from_them": 2, "ωB97M-V_charge_on_them_e": 0.99, "B3LYP-D4_bonds_to_the_centre_Å": {"H₂O": [2.018, 2.02, 2.039, 2.05, 2.105, 2.11]}, "ωB97M-V_chemical_potential_less_that_with_no_outer_waters_kJ_per_mol": -108.7}, {"hydrogen_bonds_given_to_the_outer_waters": 12, "hydrogen_bonds_taken_from_them": 2, "ωB97M-V_charge_on_them_e": 0.98, "B3LYP-D4_bonds_to_the_centre_Å": {"H₂O": [2.026, 2.027, 2.041, 2.057, 2.096, 2.103]}, "ωB97M-V_chemical_potential_less_that_with_no_outer_waters_kJ_per_mol": -104.3}, {"hydrogen_bonds_given_to_the_outer_waters": 12, "hydrogen_bonds_taken_from_them": 2, "ωB97M-V_charge_on_them_e": 1.02, "B3LYP-D4_bonds_to_the_centre_Å": {"H₂O": [2.021, 2.027, 2.031, 2.058, 2.094, 2.121]}, "ωB97M-V_chemical_potential_less_that_with_no_outer_waters_kJ_per_mol": -104.6}]}, {"species": "C₆H₅O₃⁻", "spin": "singlet", "ωB97M-V_most_negative_donor's_charge_e": -0.86, "ωB97M-V_levels_eV": {"highest filled": -7.377, "lowest empty": 1.09}, "ωB97M-V_dipole_D": 13.27, "ωB97M-V_SMD_solvation_energy_kJ_per_mol": -294.1, "B3LYP-D4_zero_point_energy_kJ_per_mol": 259.9, "symmetry_number": 1, "searched": {"relaxations by the learned potential": 132, "constitutions ranked by DFT": 1, "forms that DFT began to relax": 4}, "its_clusters_with_outer_waters": [{"hydrogen_bonds_given_to_the_outer_waters": 0, "hydrogen_bonds_taken_from_them": 5, "ωB97M-V_charge_on_them_e": -0.43, "ωB97M-V_chemical_potential_less_that_with_no_outer_waters_kJ_per_mol": -22.9}, {"hydrogen_bonds_given_to_the_outer_waters": 0, "hydrogen_bonds_taken_from_them": 5, "ωB97M-V_charge_on_them_e": -0.38, "ωB97M-V_chemical_potential_less_that_with_no_outer_waters_kJ_per_mol": -21.8}, {"hydrogen_bonds_given_to_the_outer_waters": 0, "hydrogen_bonds_taken_from_them": 5, "ωB97M-V_charge_on_them_e": -0.41, "ωB97M-V_chemical_potential_less_that_with_no_outer_waters_kJ_per_mol": -21.7}]}, {"species": "[Ru(C₆H₅O₃)(H₂O)₄]²⁺", "spin": "doublet", "spins_tried": ["doublet"], "ωB97M-V_⟨S²⟩": 0.753, "coordination_number": 6, "shape": "octahedral", "opposite_each_other": ["H₂O and H₂O", "H₂O and carbonyl O of C₆H₅O₃", "H₂O and phenolic O of C₆H₅O₃"], "bonds_to_the_centre": [{"donor": "phenolic O of C₆H₅O₃", "B3LYP-D4_lengths_Å": [1.948], "ωB97M-V_bond_orders": [0.66]}, {"donor": "carbonyl O of C₆H₅O₃", "B3LYP-D4_lengths_Å": [2.044], "ωB97M-V_bond_orders": [0.43]}, {"donor": "H₂O", "B3LYP-D4_lengths_Å": [2.057, 2.06, 2.098, 2.123], "ωB97M-V_bond_orders": [0.37, 0.36, 0.31, 0.29]}], "ωB97M-V_charges_e": {"Ru": 1.36, "C₆H₅O₃": -0.23, "H₂O, on average": 0.22}, "ωB97M-V_spin_on_the_centre": 0.84, "most_positive_proton": {"on": "O", "ωB97M-V_charge_e": 0.452, "B3LYP-D4_bond_length_Å": 0.974}, "ωB97M-V_levels_eV": {"highest filled": -8.821, "lowest empty": -1.199}, "ωB97M-V_dipole_D": 10.28, "ωB97M-V_SMD_solvation_energy_kJ_per_mol": -817.9, "B3LYP-D4_zero_point_energy_kJ_per_mol": 538.7, "symmetry_number": 1, "searched": {"relaxations by the learned potential": 352, "constitutions ranked by DFT": 30, "forms that DFT began to relax": 17}, "other_forms": [{"form": "[Ru(C₆H₆O₃)(OH)(H₂O)₄]²⁺", "spin": "doublet", "shape": "octahedral", "donors": {"phenolic O of C₆H₆O₃": 1, "H₂O": 4, "OH": 1}, "the_ligands'_movable_protons_are_on": {"carbonyl O": 1}, "free_energy_above_it_with_no_outer_waters_kJ_per_mol": {"ωB97M-V": 31.9, "PBE0-D3(BJ)": 31.8, "r²SCAN-D4": 31.9, "LC-ωPBE-D3(BJ)": 34.6}}], "B3LYP-D4_harmonic_wavenumbers_cm⁻¹": "28 51 71 72 114 133 145 156 167 171 179 187 195 209 222 237 253 301 349 382 408 410 423 429 484 516 530 533 535 557 563 581 593 683 735 749 755 761 764 818 839 858 942 969 1031 1068 1108 1214 1272 1285 1366 1394 1410 1417 1491 1534 1585 1592 1593 1597 1599 1646 3037 3111 3173 3232 3256 3702 3705 3719 3720 3777 3781 3791 3795", "B3LYP-D4_atoms_Å": "Ru 0.000 0.000 0.000; C -4.516 0.553 -1.884; C -3.333 -0.201 -2.360; O -3.522 -0.867 -3.519; C -2.565 -1.601 -4.096; C -1.322 -1.732 -3.553; C -1.052 -1.060 -2.332; O 0.079 -1.105 -1.717; C -2.103 -0.278 -1.740; O -1.824 0.348 -0.589; H -4.283 1.081 -0.953; H -4.833 1.281 -2.648; H -5.358 -0.137 -1.709; H -2.899 -2.064 -5.024; H -0.562 -2.338 -4.046; O 0.713 1.645 -1.007; O 1.966 -0.430 0.594; O -0.625 -1.668 1.035; O -0.224 1.130 1.783; H 0.788 1.547 -1.973; H 0.245 2.484 -0.845; H 2.585 -0.688 -0.110; H 2.425 0.232 1.141; H -0.657 -1.583 2.004; H -0.149 -2.494 0.837; H 0.510 1.738 1.980; H -1.026 1.681 1.790", "its_clusters_with_outer_waters": [{"hydrogen_bonds_given_to_the_outer_waters": 8, "hydrogen_bonds_taken_from_them": 4, "ωB97M-V_charge_on_them_e": 0.55, "B3LYP-D4_bonds_to_the_centre_Å": {"phenolic O of C₆H₅O₃": [1.984], "carbonyl O of C₆H₅O₃": [2.06], "H₂O": [2.037, 2.063, 2.082, 2.117]}, "ωB97M-V_chemical_potential_less_that_with_no_outer_waters_kJ_per_mol": -51.7}], "the_first_cluster's_B3LYP-D4_atoms_Å": "Ru 0.000 0.000 0.000; C -4.848 -0.616 -0.806; C -3.658 -1.184 -1.486; O -3.939 -2.024 -2.505; C -2.988 -2.634 -3.218; C -1.662 -2.446 -2.971; C -1.295 -1.572 -1.915; O -0.076 -1.307 -1.591; C -2.340 -0.942 -1.158; O -1.973 -0.138 -0.154; H -5.259 -1.342 -0.084; H -4.574 0.295 -0.259; H -5.631 -0.385 -1.542; H -3.400 -3.275 -3.998; H -0.907 -2.954 -3.571; O 0.008 1.559 -1.311; O 2.077 0.086 0.121; O -0.021 -1.623 1.274; O -0.037 1.328 1.647; H 0.553 1.383 -2.149; H 0.319 2.442 -0.978; H 2.568 -0.080 -0.744; H 2.401 0.937 0.510; H -0.224 -1.367 2.220; H 0.834 -2.129 1.257; H 0.768 1.902 1.670; H -0.846 1.918 1.679; O 2.439 -2.633 0.963; H 2.761 -1.714 0.890; H 2.964 -3.049 1.665; O 5.971 -0.385 -2.296; H 6.376 0.035 -1.521; H 6.286 0.141 -3.049; O 3.235 -0.519 -2.147; H 2.981 -1.474 -2.155; H 4.220 -0.475 -2.201; O 1.208 3.910 -0.770; H 1.699 4.000 -1.623; H 0.744 4.750 -0.630; O 1.517 1.205 -3.402; H 2.198 0.583 -3.051; H 1.955 2.084 -3.425; O -0.720 -0.557 3.579; H -0.343 0.282 3.245; H -0.321 -0.729 4.466; O 2.552 3.820 -3.168; H 2.288 4.447 -3.860; H 3.517 3.911 -3.103; O -2.322 2.630 1.917; H -2.786 1.777 2.111; H -2.711 2.945 1.086; O 2.347 2.519 1.238; H 2.989 2.952 1.820; H 2.080 3.177 0.548; O 0.322 -1.145 6.046; H -0.006 -0.566 6.753; H 1.288 -1.067 6.099; O 2.107 -3.002 -1.835; H 2.310 -3.083 -0.881; H 1.256 -2.511 -1.839; O -3.191 0.044 2.320; H -2.455 -0.237 2.902; H -2.849 -0.133 1.415"}], "run_times": ["a search by a learned potential (OrbMol-v2, with a cheap continuum), with single points by B3LYP-D4 in C-PCM water in PySCF, 4 runs (3 to 19 atoms): 18 to 195 s each on 8 vCPUs (AMD EPYC).", "relaxation of the likeliest forms by B3LYP-D4 in C-PCM water, in PySCF, 2 runs (19 atoms): 747 to 863 s each on 8 vCPUs (AMD EPYC).", "a search by a learned potential (OrbMol-v2, with a cheap continuum), with single points and forces by B3LYP-D4 in C-PCM water in PySCF, 3 runs (19 to 30 atoms): 160 to 1,994 s each on 8 vCPUs (AMD EPYC, Intel Xeon).", "relaxation of the likeliest forms by B3LYP-D4 in C-PCM water, in PySCF, 2 runs (3 to 14 atoms): 17 to 146 s each on 4 vCPUs (AMD EPYC).", "vibrations by B3LYP-D4 in C-PCM water, in PySCF, 2 runs (3 to 14 atoms): 5 to 572 s each on 4 vCPUs (AMD EPYC).", "def2-TZVPD single points in PySCF, in four functionals in SMD water, and in ωB97M-V also in C-PCM and a vacuum, 7 runs (3 to 19 atoms): 11 to 653 s each on 4 vCPUs (AMD EPYC, Intel Xeon).", "vibrations by B3LYP-D4 in C-PCM water, in PySCF, 2 runs (19 to 27 atoms): 388 to 1,616 s each on 16 vCPUs (AMD EPYC).", "a search of outer waters by a learned potential (OrbMol-v2, with a cheap continuum), 7 runs (50 to 63 atoms): 809 to 1,204 s each on 32 vCPUs (AMD EPYC, Intel Xeon).", "relaxation with outer waters by B3LYP-D4 in C-PCM water, in PySCF, 6 runs (50 to 55 atoms): 469 to 1,663 s each on 16 vCPUs (AMD EPYC, Intel Xeon).", "vibrations with outer waters by B3LYP-D4 in C-PCM water, in PySCF, 20 runs (50 to 63 atoms): 1,047 to 3,828 s each on 32 vCPUs (AMD EPYC, Intel Xeon).", "def2-TZVPD single points in PySCF, in three functionals in SMD water, 6 runs (50 to 55 atoms): 1,145 to 2,246 s each on 16 vCPUs (AMD EPYC, Intel Xeon).", "relaxation of the likeliest forms by B3LYP-D4 in C-PCM water, in PySCF, 3 runs (30 atoms): 536 to 3,424 s each on 16 vCPUs (AMD EPYC, Intel Xeon).", "def2-TZVPD single points in PySCF, in four functionals in SMD water, and in ωB97M-V also in C-PCM and a vacuum, 4 runs (27 to 30 atoms): 982 to 1,254 s each on 8 vCPUs (AMD EPYC).", "vibrations by B3LYP-D4 in C-PCM water, in PySCF (30 atoms): 1,161 s on 32 vCPUs (AMD EPYC).", "relaxation with outer waters by B3LYP-D4 in C-PCM water, in PySCF (63 atoms): 2,543 s on 32 vCPUs (AMD EPYC).", "def2-TZVPD single points in PySCF, in three functionals in SMD water (63 atoms): 1,969 s on 32 vCPUs (AMD EPYC)."]}